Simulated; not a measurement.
{"formula": "Er2HfS5", "space_group": "Pnma", "property": "refractive index and optical absorption", "method": {"name": "r²SCAN by independent particles, moved to HSE06's gap, without excitons, local fields, phonons or spin–orbit coupling", "program": "our DFT code", "known_error": "We have no test with 4f electrons held in the core, and in our tests on 54 other crystals with direct gaps over 1.2 eV, it missed the refractive index measured below the gap by 3% on average."}, "notes": ["The 4f electrons of Er are held in the core, so every transition from or to them is missing, and the real crystal can absorb light below these onsets.", "The onsets share the error of HSE06's gap. In our tests on six semiconductors with 4f electrons in the core, HSE06's gap was narrower than the measured one, mostly an edge of absorption, by 0.35 eV on average and by up to 0.6.", "The remaining notes are on the crystal's structure and ground state.", "Er is calculated as trivalent, with its 4f electrons held in the core, so their moment and levels are left out. Its PAW file is pslibrary's, regenerated with an added f projector that was set by agreement with VASP.", "The gap in r²SCAN is typically 20 to 30% too narrow, by our tests.", "The ground state's values with spin–orbit coupling are our DFT code's without it, plus the changes that VASP finds in r²SCAN, since our DFT code can't add it with our PAW files that hold 4f electrons in the core."], "caution": "Some of these results are doubtful; see the notes after them.", "structure": {"cell": {"a": 11.498, "b": 7.657, "c": 7.207}, "sites": [["Er", "8d", 0.1793, 0.003, 0.0191], ["Hf", "4c", 0.4951, 0.25, 0.0757], ["S", "4c", 0.2078, 0.25, 0.3081], ["S", "4c", 0.3193, 0.25, 0.8299], ["S", "4c", 0.497, 0.25, 0.4485], ["S", "8d", 0.0956, 0.036, 0.6598]], "relaxed_in": "r²SCAN", "starting_structure": "a calculated one from the Materials Project"}, "values": {"refractive_index_at_long_wavelengths": 2.77, "electronic_permittivity": 7.67, "refractive_index_at_589_nm": 2.99, "refractive_index_at_589_nm_by_polarisation": {"along a": 2.96, "along b": 3.03, "along c": 2.97}, "birefringence_at_long_wavelengths": 0.048, "birefringence_at_589_nm": 0.062, "abbe_number": null, "onset_of_direct_absorption_at_1_per_μm_eV": 2.56, "onset_above_band_gap_eV": 0.49, "onset_of_direct_absorption_at_10_per_μm_eV": 3.28, "direct_absorption_at_589_nm_per_μm": 0.075, "efficiency_of_an_ideal_solar_cell_0.5_μm_thick_by_direct_absorption_percent": 10.7}, "ground_state": {"method": "r²SCAN", "program": "our DFT code", "energy_above_hull_meV_per_atom": 25, "magnetic_order_without_4f_moments": "none"}, "notes_on_the_results": {"notes": ["Every transition is moved up by 0.48 eV, which makes the least direct gap 2.07 eV, as in HSE06. That is also its band gap.", "The transition across r²SCAN's least direct gap, at Γ, is weak: its Kane energy 2|p|²/m is 0.13 eV, as a mean over polarisations (0.00 along a, 0.00 along b and 0.39 along c). The first transition at that point whose mean Kane energy is 1 eV or more lies 1.15 eV higher.", "Direct absorption that is under 1 per μm, but can still matter in a thick piece, begins at the least direct gap of 2.07 eV.", "Some polarisation reaches 1 per μm at 2.43 eV, and at 2.62 eV all of them do, a spread of 0.19 eV. By axis, it is first reached at 2.62 eV along a, 2.43 eV along b and 2.58 eV along c. In between, the strongest absorption falls back to 1.4 per μm, at 2.61 eV.", "Up to 9 eV, the mean ε₂, smoothed by 0.1 eV, has a peak of 13 at 5.7 eV.", "Light of 589 nm lies above the direct gap, so the index there is the real part of a complex one, which we haven't tested and which can change fast with the wavelength. The mean index rises by 0.1972 from 656 to 486 nm, for an Abbe number of 10.1, which doesn't count, since the crystal absorbs at or near those wavelengths.", "Sunlight (AM1.5G) offers 13.0 mA/cm² above the band gap of 2.07 eV, of which a film 500 nm thick on a mirror, with no reflection at its front, absorbs 6.6. With only the radiative loss of a perfect absorber with that gap, a film's efficiency would be 10.7%."]}, "run_times": {"this_property": ["Our DFT code, HSE06 single point with band energies (32 atoms, 18 k-points, bands at 3 k-points): 5.2 min on 32 vCPUs (AMD EPYC).", "Our DFT code, r²SCAN single point with independent-particle optics (32 atoms, 24 k-points, 338 bands, k·p interpolation between the k-points): 3.8 min on 4 vCPUs (AMD EPYC).", "Our DFT code, r²SCAN single point with independent-particle optics (32 atoms, 24 k-points, 1 k-point for the optics, 111 empty bands): 68 s on 4 vCPUs (AMD EPYC).", "Together these used 3.1 vCPU-hours."]}}